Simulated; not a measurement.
{"material": "CuTe on Si(110)", "family": "metallic compounds on silicon and germanium", "design": {"semiconductor": "Si", "face": "(110)", "contact": "CuTe"}, "name": "CuTe on Si(110)", "semiconductor": "Si", "semiconductor_face": "(110)", "contact": "CuTe", "contact_structure": "relaxed from COD 1526237", "contact_space_group": "Pmmn", "spin": "none, so any magnetic order is left out", "terminating_element": null, "segregated_element": null, "method": "Periodic cells of alternating semiconductor and contact, each with two interfaces and its own orientation of the contact, which takes the strain. The learned potential PET-MAD chose each cell's endings and arrangement. Our DFT code then relaxed all but the semiconductor's middle in r²SCAN (PAW, 480 eV). A barrier joins r²SCAN's Fermi level to the bulk's HSE06 band edges through the electrostatic potential in that middle, with spin–orbit coupling in the valence edge. It and the interface energy are means of the cell's two interfaces. The interface energy is against the bulk semiconductor and the strained contact, whose strain energy is the learned potential's, at the chemical potentials given, which are in the middle of any range that is left free, and against the pure element for any added atoms. That with no reservoir has each cell at the potentials that favour it least, of those that the two crystals allow. A relaxation has settled once its forces are under 0.12 eV/Å and the next step promises under 0.03 eV, or once they are under 0.35 eV/Å and two steps have gained under 0.03 eV.", "check_against_measurements": {"summary": "This method failed its comparison with measurements on such contacts. Against published barriers of 12 compound contacts on Si and Ge, half of them sputtered nitrides and most with one reading, it was 0.30 eV off (root mean square). The difference between two contacts was 0.36 eV off, which is worse than the 0.26 eV of predicting none, and had the right sign in only 7 of 18 pairs that differ by 0.2 eV or more. Three of the nitrides, including the worst miss, had an amorphous layer at the interface, which the calculation lacks, but it fails without them too. SiGe and interface energies are unchecked. So these values are this method's, and aren't known to be a real contact's.", "properties": {}}, "notes": ["every interface is clean and at 0 K; the search lets the outer 3 to 4 Å of each crystal mix, which for a reactive metal can take up most or all of the contact, as that may be only 11 Å thick", "the search is short and can miss the lowest arrangement, and the barriers have no image lowering or band bending", "the k-mesh is shifted to leave out the zone's centre, so states at a band's very edge aren't sampled; a negative barrier means that the Fermi level lies in the band, and its size is rough", "VASP supplied the band edges' small steps from the k-mesh to the true extrema, and the spin–orbit shift"], "caution": "Some of these results are doubtful; see the notes after them.", "electron_barrier_eV": 0.54, "hole_barrier_eV": 0.58, "hse06_band_gap_eV": 1.12, "interface_energy_J_per_m2": 0.92, "interface_energy_with_no_reservoir_J_per_m2": 0.95, "values_are": "means over the cells", "cells_without_a_result": 0, "barrier_standard_error_eV": 0.12, "barrier_standard_error_is": "from the difference between a cell's two interfaces", "chemical_potentials_against_the_elements_eV": {"Si": 0.0, "Cu": -0.08, "Te": -0.08}, "cells": [{"contact_face": "(001)", "contact_strains_percent": [4.7, -3.8], "area_angstrom2": 104.6, "formula": "Cu29Si129Te33", "electron_barrier_eV": 0.51, "hole_barrier_eV": 0.61, "interface_energy_J_per_m2": 0.96, "rough_electron_barriers_at_the_semiconductors_upper_and_lower_faces_from_the_field_in_its_middle_eV": [0.41, 0.61], "k_mesh": [4, 2, 1], "largest_force_eV_per_angstrom": 0.106, "relaxation_settled": true, "thickest_mixed_layer_angstrom": 0.0, "contact_atoms": 62, "contact_atoms_over_3.6_angstrom_from_the_semiconductors": 39, "structure_from_the_learned_potential": {"lattice_angstrom": [[3.846, 5.44, 0.0], [-11.539, 10.879, 0.0], [4.111, 2.489, 39.881]], "species": ["Cu", "Cu", "Te", "Te", "Cu", "Te", "Te", "Cu", "Te", "Cu", "Cu", "Te", "Te", "Te", "Cu", "Cu", "Si", "Si", "Si", "Si", "Si", "Si", "Si", "Si", "Si", "Si", "Si", "Si", "Si", "Si", "Si", "Si", "Si", "Si", "Si", "Si", "Si", "Si", "Si", "Si", "Si", "Si", "Si", "Si", "Si", "Si", "Si", "Si", "Si", "Si", "Si", "Si", "Si", "Si", "Si", "Si", "Si", "Si", "Si", "Si", "Si", "Si", "Si", "Si", "Si", "Si", "Si", "Si", "Si", "Si", "Si", "Si", "Si", "Si", "Si", "Si", "Si", "Si", "Si", "Si", "Si", "Si", "Si", "Si", "Si", "Si", "Si", "Si", "Si", "Si", "Si", "Si", "Si", "Si", "Si", "Si", "Si", "Si", "Si", "Si", "Si", "Si", "Si", "Si", "Si", "Si", "Si", "Si", "Si", "Si", "Si", "Si", "Si", "Si", "Si", "Si", "Si", "Si", "Si", "Si", "Si", "Si", "Si", "Si", "Si", "Si", "Si", "Si", "Si", "Si", "Si", "Si", "Si", "Si", "Si", "Si", "Si", "Si", "Si", "Si", "Si", "Si", "Si", "Si", "Si", "Cu", "Cu", "Cu", "Te", "Cu", "Te", "Cu", "Te", "Te", "Te", "Te", "Te", "Te", "Te", "Te", "Te", "Te", "Te", "Te", "Te", "Te", "Te", "Cu", "Cu", "Cu", "Cu", "Cu", "Cu", "Cu", "Cu", "Cu", "Cu", "Cu", "Cu", "Cu", "Cu", "Cu", "Cu", "Te", "Te", "Te", "Te", "Te", "Te", "Te", "Te"], "cartesian_positions_angstrom": [[-8.292, 14.016, -17.751], [-3.482, 7.196, -18.502], [-5.921, 8.835, -15.4], [-1.437, 4.398, -15.117], [0.708, 8.55, -13.657], [-8.468, 13.804, -15.122], [-1.736, 7.751, -13.991], [-7.165, 15.407, -13.674], [2.551, 6.732, -13.698], [-3.148, 5.593, -13.53], [0.028, 5.766, -13.492], [-5.485, 6.712, -13.621], [-8.835, 11.091, -13.201], [-5.164, 11.55, -13.125], [1.965, 4.26, -13.161], [-9.637, 13.218, -11.728], [-1.967, 8.581, -11.61], [-3.755, 4.298, -11.635], [0.179, 4.123, -11.681], [-7.781, 14.689, -11.529], [-5.828, 8.23, -11.548], [-1.753, 2.789, -11.557], [-4.066, 9.782, -11.503], [-7.877, 9.446, -11.442], [-5.797, 13.357, -11.382], [-1.892, 6.964, -9.776], [-7.667, 16.24, -9.699], [0.016, 5.502, -9.767], [-9.611, 12.23, -9.68], [1.982, 6.787, -9.689], [-3.769, 5.539, -9.652], [-5.768, 6.822, -9.624], [-7.751, 10.801, -9.511], [-3.868, 10.922, -9.488], [-5.834, 12.152, -9.418], [1.895, 2.715, -7.745], [0.011, 4.149, -7.773], [-3.798, 4.13, -7.739], [-1.865, 8.186, -7.741], [-1.885, 2.742, -7.763], [-7.724, 14.968, -7.7], [-5.748, 8.161, -7.674], [-3.808, 9.502, -7.643], [-5.819, 13.599, -7.597], [-7.711, 9.466, -7.61], [-5.778, 12.209, -5.725], [-1.891, 6.816, -5.797], [-5.751, 6.789, -5.766], [-9.641, 12.259, -5.789], [1.932, 6.836, -5.803], [-7.717, 10.885, -5.744], [-3.815, 5.444, -5.782], [-3.836, 10.881, -5.747], [-11.556, 10.886, -5.773], [0.02, 5.446, -5.791], [-7.693, 9.519, -3.846], [-3.846, 4.08, -3.846], [-3.846, 9.519, -3.846], [-7.693, 14.959, -3.846], [0.0, 4.08, -3.846], [-5.77, 13.599, -3.846], [-1.923, 8.159, -3.846], [-5.77, 8.159, -3.846], [-9.616, 13.599, -3.846], [-1.923, 2.72, -3.846], [-5.77, 12.239, -1.923], [-1.923, 6.8, -1.923], [-5.77, 6.8, -1.923], [-9.616, 12.239, -1.923], [1.923, 6.8, -1.923], [-7.693, 10.879, -1.923], [-3.846, 5.44, -1.923], [-3.846, 10.879, -1.923], [-11.539, 10.879, -1.923], [0.0, 5.44, -1.923], [-7.693, 9.519, 0.0], [-3.846, 4.08, 0.0], [-3.846, 9.519, 0.0], [-7.693, 14.959, 0.0], [0.0, 4.08, 0.0], [-5.77, 13.599, 0.0], [-1.923, 8.159, 0.0], [-5.77, 8.159, 0.0], [-9.616, 13.599, 0.0], [-1.923, 2.72, 0.0], [-5.77, 12.239, 1.923], [-1.923, 6.8, 1.923], [-5.77, 6.8, 1.923], [-9.616, 12.239, 1.923], [1.923, 6.8, 1.923], [-7.693, 10.879, 1.923], [-3.846, 5.44, 1.923], [-3.846, 10.879, 1.923], [-11.539, 10.879, 1.923], [0.0, 5.44, 1.923], [-7.693, 9.519, 3.846], [-3.846, 4.08, 3.846], [-3.846, 9.519, 3.846], [-7.693, 14.959, 3.846], [0.0, 4.08, 3.846], [-5.77, 13.599, 3.846], [-1.923, 8.159, 3.846], [-5.77, 8.159, 3.846], [-9.616, 13.599, 3.846], [-1.923, 2.72, 3.846], [-5.768, 12.257, 5.78], [-1.923, 6.782, 5.753], [-5.772, 6.799, 5.774], [-9.628, 12.234, 5.768], [1.921, 6.81, 5.8], [-7.69, 10.895, 5.755], [-3.848, 5.438, 5.75], [-3.857, 10.885, 5.77], [-11.555, 10.879, 5.77], [0.008, 5.435, 5.788], [-7.694, 9.537, 7.671], [-0.003, 4.079, 7.724], [-3.855, 4.037, 7.626], [-5.783, 8.163, 7.705], [1.911, 2.724, 7.696], [-3.858, 9.516, 7.684], [-1.945, 8.153, 7.664], [-7.701, 14.948, 7.698], [-1.922, 2.704, 7.78], [-5.761, 13.605, 7.725], [-5.791, 6.766, 9.619], [-3.875, 5.434, 9.482], [0.0, 5.489, 9.625], [-7.695, 10.879, 9.598], [-1.957, 6.787, 9.564], [-9.639, 12.195, 9.595], [3.828, 5.409, 9.639], [-5.763, 12.216, 9.64], [-3.856, 10.838, 9.637], [1.935, 6.815, 9.786], [0.024, 4.121, 11.516], [-5.838, 8.204, 11.503], [-7.711, 9.634, 11.561], [-5.692, 13.603, 11.561], [-9.652, 13.597, 11.472], [-3.766, 4.159, 11.418], [-7.664, 14.846, 11.506], [-3.872, 9.595, 11.638], [-1.894, 2.801, 11.712], [-2.235, 7.84, 11.635], [-5.795, 9.943, 13.158], [-1.689, 9.779, 12.846], [-0.489, 7.722, 13.215], [-9.741, 12.498, 13.773], [-7.89, 10.923, 13.477], [-3.236, 5.951, 13.182], [-3.669, 10.917, 13.618], [0.102, 5.234, 13.813], [-5.821, 7.359, 14.024], [-5.742, 12.481, 13.842], [-2.03, 2.68, 14.285], [3.466, 5.198, 13.669], [-7.412, 9.323, 15.43], [-2.409, 9.121, 15.158], [-7.9, 11.016, 18.196], [-6.009, 13.677, 18.141], [2.23, 4.8, 17.89], [-1.164, 6.902, 17.611], [-4.612, 9.09, 18.102], [0.304, 2.061, 17.835], [0.652, 9.757, 17.712], [-2.692, 11.757, 18.081], [-6.193, 10.08, 19.906], [-4.36, 12.656, 19.857], [3.803, 3.905, 19.725], [0.358, 5.693, 19.404], [-2.617, 8.161, 19.414], [1.858, 1.084, 19.771], [-1.367, 3.367, 19.327], [-1.012, 10.528, 19.619], [-6.936, 12.483, 20.325], [-5.109, 15.024, 20.246], [3.104, 6.355, 19.934], [-0.069, 8.134, 19.58], [-3.536, 10.325, 20.282], [1.136, 3.415, 19.955], [-2.153, 5.728, 19.716], [-5.561, 7.605, 20.095], [-5.252, 11.349, 22.026], [-7.168, 8.516, 21.947], [4.626, 5.276, 21.844], [1.281, 7.164, 21.55], [-1.845, 9.468, 22.114], [2.733, 2.69, 21.878], [-0.572, 4.498, 21.64], [-3.582, 6.858, 21.548]]}, "structure_relaxed_in_r2scan": {"lattice_angstrom": [[3.846, 5.44, 0.0], [-11.539, 10.879, 0.0], [4.117, 2.606, 40.041]], "species": ["Cu", "Cu", "Te", "Te", "Cu", "Te", "Te", "Cu", "Te", "Cu", "Cu", "Te", "Te", "Te", "Cu", "Cu", "Si", "Si", "Si", "Si", "Si", "Si", "Si", "Si", "Si", "Si", "Si", "Si", "Si", "Si", "Si", "Si", "Si", "Si", "Si", "Si", "Si", "Si", "Si", "Si", "Si", "Si", "Si", "Si", "Si", "Si", "Si", "Si", "Si", "Si", "Si", "Si", "Si", "Si", "Si", "Si", "Si", "Si", "Si", "Si", "Si", "Si", "Si", "Si", "Si", "Si", "Si", "Si", "Si", "Si", "Si", "Si", "Si", "Si", "Si", "Si", "Si", "Si", "Si", "Si", "Si", "Si", "Si", "Si", "Si", "Si", "Si", "Si", "Si", "Si", "Si", "Si", "Si", "Si", "Si", "Si", "Si", "Si", "Si", "Si", "Si", "Si", "Si", "Si", "Si", "Si", "Si", "Si", "Si", "Si", "Si", "Si", "Si", "Si", "Si", "Si", "Si", "Si", "Si", "Si", "Si", "Si", "Si", "Si", "Si", "Si", "Si", "Si", "Si", "Si", "Si", "Si", "Si", "Si", "Si", "Si", "Si", "Si", "Si", "Si", "Si", "Si", "Si", "Si", "Si", "Cu", "Cu", "Cu", "Te", "Cu", "Te", "Cu", "Te", "Te", "Te", "Te", "Te", "Te", "Te", "Te", "Te", "Te", "Te", "Te", "Te", "Te", "Te", "Cu", "Cu", "Cu", "Cu", "Cu", "Cu", "Cu", "Cu", "Cu", "Cu", "Cu", "Cu", "Cu", "Cu", "Cu", "Cu", "Te", "Te", "Te", "Te", "Te", "Te", "Te", "Te"], "cartesian_positions_angstrom": [[-8.336, 13.938, -17.757], [-3.567, 7.16, -18.594], [-6.038, 8.886, -15.511], [-1.49, 4.424, -15.117], [0.717, 8.506, -13.669], [-8.429, 13.878, -15.175], [-1.742, 7.72, -13.962], [-7.111, 15.405, -13.722], [2.549, 6.702, -13.661], [-3.208, 5.568, -13.544], [0.05, 5.752, -13.557], [-5.477, 6.794, -13.635], [-8.81, 11.115, -13.174], [-5.13, 11.549, -13.105], [1.971, 4.243, -13.155], [-9.593, 13.229, -11.693], [-1.971, 8.566, -11.572], [-3.767, 4.285, -11.652], [0.214, 4.037, -11.648], [-7.731, 14.755, -11.572], [-5.842, 8.256, -11.521], [-1.79, 2.785, -11.544], [-4.059, 9.765, -11.481], [-7.892, 9.451, -11.425], [-5.803, 13.352, -11.359], [-1.89, 6.934, -9.758], [-7.652, 16.235, -9.685], [0.034, 5.478, -9.767], [-9.633, 12.243, -9.638], [1.988, 6.78, -9.679], [-3.77, 5.528, -9.659], [-5.77, 6.813, -9.634], [-7.77, 10.808, -9.504], [-3.87, 10.92, -9.48], [-5.842, 12.145, -9.407], [1.89, 2.722, -7.72], [-0.0, 4.139, -7.768], [-3.796, 4.126, -7.744], [-1.863, 8.177, -7.742], [-1.892, 2.728, -7.754], [-7.728, 14.961, -7.693], [-5.762, 8.152, -7.685], [-3.814, 9.483, -7.649], [-5.824, 13.597, -7.594], [-7.72, 9.465, -7.614], [-5.782, 12.21, -5.726], [-1.896, 6.816, -5.795], [-5.75, 6.785, -5.768], [-9.641, 12.256, -5.778], [1.923, 6.827, -5.794], [-7.72, 10.88, -5.746], [-3.816, 5.438, -5.782], [-3.838, 10.874, -5.756], [-11.558, 10.887, -5.774], [0.01, 5.441, -5.792], [-7.693, 9.519, -3.846], [-3.846, 4.08, -3.846], [-3.846, 9.519, -3.846], [-7.693, 14.959, -3.846], [0.0, 4.08, -3.846], [-5.77, 13.599, -3.846], [-1.923, 8.159, -3.846], [-5.77, 8.159, -3.846], [-9.616, 13.599, -3.846], [-1.923, 2.72, -3.846], [-5.77, 12.239, -1.923], [-1.923, 6.8, -1.923], [-5.77, 6.8, -1.923], [-9.616, 12.239, -1.923], [1.923, 6.8, -1.923], [-7.693, 10.879, -1.923], [-3.846, 5.44, -1.923], [-3.846, 10.879, -1.923], [-11.539, 10.879, -1.923], [0.0, 5.44, -1.923], [-7.693, 9.519, 0.0], [-3.846, 4.08, 0.0], [-3.846, 9.519, 0.0], [-7.693, 14.959, 0.0], [0.0, 4.08, 0.0], [-5.77, 13.599, 0.0], [-1.923, 8.159, 0.0], [-5.77, 8.159, 0.0], [-9.616, 13.599, 0.0], [-1.923, 2.72, 0.0], [-5.77, 12.239, 1.923], [-1.923, 6.8, 1.923], [-5.77, 6.8, 1.923], [-9.616, 12.239, 1.923], [1.923, 6.8, 1.923], [-7.693, 10.879, 1.923], [-3.846, 5.44, 1.923], [-3.846, 10.879, 1.923], [-11.539, 10.879, 1.923], [0.0, 5.44, 1.923], [-7.693, 9.519, 3.846], [-3.846, 4.08, 3.846], [-3.846, 9.519, 3.846], [-7.693, 14.959, 3.846], [0.0, 4.08, 3.846], [-5.77, 13.599, 3.846], [-1.923, 8.159, 3.846], [-5.77, 8.159, 3.846], [-9.616, 13.599, 3.846], [-1.923, 2.72, 3.846], [-5.77, 12.246, 5.778], [-1.924, 6.792, 5.764], [-5.768, 6.794, 5.772], [-9.619, 12.234, 5.767], [1.929, 6.803, 5.803], [-7.692, 10.88, 5.76], [-3.845, 5.433, 5.753], [-3.851, 10.879, 5.768], [-11.542, 10.87, 5.774], [0.001, 5.438, 5.763], [-7.684, 9.516, 7.669], [0.009, 4.077, 7.677], [-3.844, 4.038, 7.64], [-5.772, 8.154, 7.699], [1.921, 2.706, 7.696], [-3.853, 9.522, 7.69], [-1.938, 8.162, 7.675], [-7.695, 14.946, 7.693], [-1.909, 2.704, 7.771], [-5.761, 13.597, 7.713], [-5.787, 6.766, 9.609], [-3.87, 5.426, 9.502], [0.006, 5.458, 9.568], [-7.663, 10.864, 9.579], [-1.944, 6.768, 9.565], [-9.603, 12.175, 9.581], [3.838, 5.415, 9.614], [-5.753, 12.232, 9.639], [-3.853, 10.846, 9.632], [1.929, 6.791, 9.748], [0.054, 4.024, 11.394], [-5.801, 8.225, 11.457], [-7.689, 9.637, 11.551], [-5.688, 13.634, 11.548], [-9.583, 13.561, 11.457], [-3.667, 4.222, 11.481], [-7.67, 14.903, 11.499], [-3.842, 9.588, 11.615], [-1.879, 2.764, 11.704], [-2.24, 7.789, 11.647], [-5.801, 9.911, 13.143], [-1.683, 9.675, 12.842], [-0.246, 7.726, 12.95], [-9.687, 12.566, 13.796], [-7.932, 10.903, 13.473], [-3.088, 5.955, 13.258], [-3.657, 10.912, 13.562], [0.254, 5.29, 13.539], [-5.808, 7.324, 13.99], [-5.731, 12.442, 13.798], [-1.991, 2.801, 14.344], [3.3, 5.403, 13.581], [-7.44, 9.31, 15.403], [-2.406, 9.255, 15.204], [-7.923, 11.046, 18.228], [-6.04, 13.682, 18.286], [2.273, 4.807, 17.94], [-1.117, 6.865, 17.6], [-4.651, 9.083, 18.168], [0.266, 2.087, 17.838], [0.569, 9.871, 17.71], [-2.842, 11.726, 18.193], [-6.275, 10.017, 19.945], [-4.408, 12.698, 19.993], [3.781, 3.897, 19.813], [0.433, 5.816, 19.409], [-2.603, 8.153, 19.348], [1.831, 1.133, 19.789], [-1.442, 3.307, 19.308], [-1.045, 10.608, 19.685], [-7.04, 12.406, 20.374], [-5.078, 15.121, 20.311], [3.098, 6.346, 19.964], [-0.082, 8.236, 19.528], [-3.51, 10.299, 20.409], [1.097, 3.482, 19.91], [-2.115, 5.691, 19.692], [-5.648, 7.594, 20.149], [-5.341, 11.342, 22.053], [-7.196, 8.544, 22.016], [4.612, 5.295, 21.872], [1.254, 7.276, 21.503], [-1.871, 9.599, 22.396], [2.63, 2.715, 21.859], [-0.58, 4.561, 21.573], [-3.548, 6.911, 21.452]]}}, {"contact_face": "(001)", "contact_strains_percent": [6.0, -5.0], "area_angstrom2": 104.6, "formula": "Cu26Si130Te34", "electron_barrier_eV": 0.57, "hole_barrier_eV": 0.55, "interface_energy_J_per_m2": 0.87, "rough_electron_barriers_at_the_semiconductors_upper_and_lower_faces_from_the_field_in_its_middle_eV": [0.78, 0.36], "k_mesh": [6, 2, 1], "largest_force_eV_per_angstrom": 0.232, "relaxation_settled": true, "thickest_mixed_layer_angstrom": 2.0, "contact_atoms": 60, "contact_atoms_over_3.6_angstrom_from_the_semiconductors": 39, "structure_from_the_learned_potential": {"lattice_angstrom": [[0.0, 5.44, 0.0], [-19.232, 0.0, 0.0], [8.671, 0.697, 39.755]], "species": ["Cu", "Cu", "Te", "Te", "Te", "Te", "Te", "Te", "Cu", "Cu", "Te", "Cu", "Te", "Si", "Si", "Si", "Si", "Si", "Si", "Si", "Si", "Si", "Si", "Si", "Si", "Si", "Si", "Si", "Si", "Si", "Si", "Si", "Si", "Si", "Si", "Si", "Si", "Si", "Si", "Si", "Si", "Si", "Si", "Si", "Si", "Si", "Si", "Si", "Si", "Si", "Si", "Si", "Si", "Si", "Si", "Si", "Si", "Si", "Si", "Si", "Si", "Si", "Si", "Si", "Si", "Si", "Si", "Si", "Si", "Si", "Si", "Si", "Si", "Si", "Si", "Si", "Si", "Si", "Si", "Si", "Si", "Si", "Si", "Si", "Si", "Si", "Si", "Si", "Si", "Si", "Si", "Si", "Si", "Si", "Si", "Si", "Si", "Si", "Si", "Si", "Si", "Si", "Si", "Si", "Si", "Si", "Si", "Si", "Si", "Si", "Si", "Si", "Si", "Si", "Si", "Si", "Si", "Si", "Si", "Si", "Si", "Si", "Si", "Si", "Si", "Si", "Si", "Si", "Si", "Si", "Si", "Si", "Si", "Si", "Si", "Si", "Si", "Si", "Si", "Si", "Si", "Si", "Cu", "Cu", "Te", "Te", "Cu", "Cu", "Si", "Te", "Te", "Te", "Te", "Te", "Te", "Te", "Te", "Cu", "Te", "Te", "Te", "Te", "Te", "Te", "Te", "Te", "Cu", "Cu", "Cu", "Cu", "Cu", "Cu", "Cu", "Cu", "Cu", "Cu", "Cu", "Cu", "Cu", "Cu", "Cu", "Cu", "Te", "Te", "Te", "Te", "Te", "Te", "Te", "Te"], "cartesian_positions_angstrom": [[-1.132, 4.012, -15.966], [-8.293, 3.728, -15.586], [-14.593, 3.394, -14.603], [-3.095, 3.083, -14.554], [-9.818, 2.278, -14.072], [-16.819, 1.677, -13.975], [-6.936, 5.145, -13.91], [0.254, -0.462, -13.951], [-7.297, 2.339, -13.631], [-5.095, 1.536, -13.464], [-3.037, 0.198, -13.077], [-15.148, -0.023, -13.27], [-12.695, 0.749, -13.048], [-9.692, 3.122, -11.698], [-0.045, 3.836, -11.711], [-15.301, 3.917, -11.589], [-17.254, 2.626, -11.596], [-5.802, 2.735, -11.615], [-2.067, 2.55, -11.662], [-11.721, 4.31, -11.426], [-3.856, 4.023, -11.288], [-13.356, 2.616, -11.361], [-7.611, 4.232, -11.579], [-17.281, 1.196, -9.722], [-0.01, 5.3, -9.77], [-9.638, 1.546, -9.778], [-15.32, 5.334, -9.65], [-5.735, 1.446, -9.628], [-1.888, 1.299, -9.648], [-7.697, 0.175, -9.679], [-3.85, 0.028, -9.482], [-11.514, 0.107, -9.485], [-13.466, 1.347, -9.433], [-17.31, 2.629, -7.775], [-7.698, 4.173, -7.756], [-1.903, 2.689, -7.72], [-19.212, 4.034, -7.763], [-9.59, 2.77, -7.739], [-5.784, 2.78, -7.693], [-15.413, 4.042, -7.684], [-13.462, 2.761, -7.598], [-3.826, 4.071, -7.622], [-11.51, 4.107, -7.636], [-13.466, 1.346, -5.736], [-9.595, 1.391, -5.799], [-5.777, 1.38, -5.782], [-1.901, 1.35, -5.776], [-17.318, 1.35, -5.786], [-11.518, 0.029, -5.737], [-7.692, 0.016, -5.777], [-3.842, 0.02, -5.741], [0.01, -0.036, -5.809], [-15.404, -0.008, -5.774], [-11.539, 4.08, -3.846], [-7.693, 4.08, -3.846], [-3.846, 4.08, -3.846], [0.0, 4.08, -3.846], [-15.386, 4.08, -3.846], [-9.616, 2.72, -3.846], [-5.77, 2.72, -3.846], [-1.923, 2.72, -3.846], [-17.309, 2.72, -3.846], [-13.462, 2.72, -3.846], [-9.616, 1.36, -1.923], [-5.77, 1.36, -1.923], [-1.923, 1.36, -1.923], [-17.309, 1.36, -1.923], [-13.462, 1.36, -1.923], [-7.693, 0.0, -1.923], [-3.846, 0.0, -1.923], [-19.232, 0.0, -1.923], [-15.386, 0.0, -1.923], [-11.539, 0.0, -1.923], [-7.693, 4.08, 0.0], [-3.846, 4.08, 0.0], [0.0, 4.08, 0.0], [-15.386, 4.08, 0.0], [-11.539, 4.08, 0.0], [-5.77, 2.72, 0.0], [-1.923, 2.72, 0.0], [-17.309, 2.72, 0.0], [-13.462, 2.72, 0.0], [-9.616, 2.72, 0.0], [-5.77, 1.36, 1.923], [-1.923, 1.36, 1.923], [-17.309, 1.36, 1.923], [-13.462, 1.36, 1.923], [-9.616, 1.36, 1.923], [-3.846, 0.0, 1.923], [-19.232, 0.0, 1.923], [-15.386, 0.0, 1.923], [-11.539, 0.0, 1.923], [-7.693, 0.0, 1.923], [-3.846, 4.08, 3.846], [0.0, 4.08, 3.846], [-15.386, 4.08, 3.846], [-11.539, 4.08, 3.846], [-7.693, 4.08, 3.846], [-1.923, 2.72, 3.846], [-17.309, 2.72, 3.846], [-13.462, 2.72, 3.846], [-9.616, 2.72, 3.846], [-5.77, 2.72, 3.846], [-1.932, 1.354, 5.747], [-17.297, 1.347, 5.754], [-13.454, 1.358, 5.791], [-9.629, 1.367, 5.797], [-5.785, 1.365, 5.777], [-0.0, 0.015, 5.736], [-15.373, -0.014, 5.779], [-11.543, -0.025, 5.818], [-7.709, 0.0, 5.782], [-3.86, 0.007, 5.75], [-19.232, 4.076, 7.617], [-3.849, 4.088, 7.661], [-15.396, 4.046, 7.695], [-1.915, 2.734, 7.645], [-5.782, 2.739, 7.699], [-17.325, 2.705, 7.666], [-9.618, 2.709, 7.753], [-11.549, 4.062, 7.787], [-7.699, 4.103, 7.729], [-13.472, 2.671, 7.764], [-3.818, 0.083, 9.52], [-1.87, 1.386, 9.568], [-15.506, 5.42, 9.612], [-0.001, 5.371, 9.559], [-13.513, 1.265, 9.702], [-7.668, 0.032, 9.666], [-17.378, 1.388, 9.607], [-9.612, 1.362, 9.708], [-5.74, 1.435, 9.669], [-11.537, 5.403, 9.768], [-15.623, 3.945, 11.44], [-13.596, 2.751, 11.527], [-3.71, 4.208, 11.436], [-19.078, 3.936, 11.442], [-7.682, 4.051, 11.558], [-1.927, 2.698, 11.522], [-11.519, 3.916, 11.66], [-5.66, 2.849, 11.597], [-9.561, 2.588, 11.721], [-17.351, 2.346, 11.704], [-15.944, -0.066, 13.321], [-18.511, 0.441, 13.077], [-3.032, 0.602, 13.179], [-9.716, 1.363, 13.648], [-5.412, 1.494, 13.402], [-16.247, 3.103, 13.718], [-7.482, 0.095, 13.615], [-14.095, 1.661, 13.812], [-11.507, 4.978, 14.015], [-5.402, 3.253, 15.226], [-17.908, 2.818, 15.612], [-9.864, 3.177, 15.449], [-15.872, 4.712, 15.888], [-2.776, 3.786, 15.319], [-10.562, 3.168, 17.938], [-15.355, 1.934, 18.755], [-13.012, 3.988, 18.598], [-0.785, 3.281, 18.905], [-17.817, 5.357, 18.943], [-3.152, 6.648, 18.668], [-7.954, 2.575, 18.508], [-5.555, 4.67, 18.588], [-10.603, 5.942, 18.477], [-16.625, 3.528, 20.392], [-13.94, 5.841, 20.299], [-1.961, 5.052, 20.407], [-18.938, 1.63, 20.636], [-4.537, 2.844, 20.172], [-9.358, 4.153, 20.067], [-6.803, 6.33, 20.169], [-11.673, 2.274, 20.206], [-16.463, 6.347, 20.962], [-14.053, 3.07, 20.841], [-2.183, 2.295, 20.938], [-18.839, 4.429, 21.295], [-4.421, 5.692, 20.83], [-9.294, 1.32, 20.576], [-6.849, 3.665, 20.72], [-11.694, 4.862, 20.96], [-17.555, 2.621, 22.742], [-15.234, 4.66, 22.483], [-3.388, 4.002, 22.473], [-1.064, 6.071, 22.732], [-5.74, 1.946, 22.398], [-10.259, 3.121, 22.369], [-8.092, 5.269, 22.298], [-12.831, 6.708, 22.509]]}, "structure_relaxed_in_r2scan": {"lattice_angstrom": [[0.0, 5.44, 0.0], [-19.232, 0.0, 0.0], [8.883, 0.87, 40.049]], "species": ["Cu", "Cu", "Te", "Te", "Te", "Te", "Te", "Te", "Cu", "Cu", "Te", "Cu", "Te", "Si", "Si", "Si", "Si", "Si", "Si", "Si", "Si", "Si", "Si", "Si", "Si", "Si", "Si", "Si", "Si", "Si", "Si", "Si", "Si", "Si", "Si", "Si", "Si", "Si", "Si", "Si", "Si", "Si", "Si", "Si", "Si", "Si", "Si", "Si", "Si", "Si", "Si", "Si", "Si", "Si", "Si", "Si", "Si", "Si", "Si", "Si", "Si", "Si", "Si", "Si", "Si", "Si", "Si", "Si", "Si", "Si", "Si", "Si", "Si", "Si", "Si", "Si", "Si", "Si", "Si", "Si", "Si", "Si", "Si", "Si", "Si", "Si", "Si", "Si", "Si", "Si", "Si", "Si", "Si", "Si", "Si", "Si", "Si", "Si", "Si", "Si", "Si", "Si", "Si", "Si", "Si", "Si", "Si", "Si", "Si", "Si", "Si", "Si", "Si", "Si", "Si", "Si", "Si", "Si", "Si", "Si", "Si", "Si", "Si", "Si", "Si", "Si", "Si", "Si", "Si", "Si", "Si", "Si", "Si", "Si", "Si", "Si", "Si", "Si", "Si", "Si", "Si", "Si", "Cu", "Cu", "Te", "Te", "Cu", "Cu", "Si", "Te", "Te", "Te", "Te", "Te", "Te", "Te", "Te", "Cu", "Te", "Te", "Te", "Te", "Te", "Te", "Te", "Te", "Cu", "Cu", "Cu", "Cu", "Cu", "Cu", "Cu", "Cu", "Cu", "Cu", "Cu", "Cu", "Cu", "Cu", "Cu", "Cu", "Te", "Te", "Te", "Te", "Te", "Te", "Te", "Te"], "cartesian_positions_angstrom": [[-1.562, 3.889, -15.878], [-8.403, 3.797, -15.533], [-14.878, 3.415, -14.38], [-3.904, 3.251, -15.156], [-9.85, 2.258, -14.09], [-17.05, 1.504, -13.869], [-7.033, 5.243, -13.87], [0.169, -0.866, -14.076], [-7.341, 2.438, -13.554], [-5.136, 1.579, -13.539], [-2.89, 0.637, -13.045], [-15.161, 0.085, -13.098], [-12.697, 0.666, -13.031], [-9.698, 3.089, -11.704], [-0.11, 3.806, -11.687], [-15.33, 3.763, -11.628], [-17.348, 2.57, -11.54], [-5.745, 2.825, -11.67], [-2.103, 2.552, -11.422], [-11.732, 4.263, -11.413], [-3.804, 4.187, -11.425], [-13.349, 2.559, -11.35], [-7.625, 4.235, -11.557], [-17.33, 1.166, -9.681], [-0.067, 5.29, -9.745], [-9.656, 1.54, -9.773], [-15.351, 5.319, -9.727], [-5.729, 1.494, -9.676], [-1.93, 1.295, -9.488], [-7.698, 0.202, -9.684], [-3.882, 0.029, -9.492], [-11.514, 0.073, -9.478], [-13.474, 1.293, -9.436], [-17.324, 2.616, -7.764], [-7.704, 4.182, -7.766], [-1.922, 2.704, -7.632], [-19.225, 4.021, -7.745], [-9.594, 2.768, -7.744], [-5.802, 2.774, -7.709], [-15.423, 4.025, -7.737], [-13.474, 2.741, -7.619], [-3.859, 4.07, -7.627], [-11.518, 4.085, -7.634], [-13.477, 1.342, -5.743], [-9.601, 1.389, -5.802], [-5.792, 1.384, -5.788], [-1.913, 1.335, -5.74], [-17.318, 1.348, -5.778], [-11.527, 0.023, -5.745], [-7.7, 0.01, -5.778], [-3.861, 0.019, -5.744], [0.011, -0.033, -5.804], [-15.409, -0.023, -5.801], [-11.539, 4.08, -3.846], [-7.693, 4.08, -3.846], [-3.846, 4.08, -3.846], [0.0, 4.08, -3.846], [-15.386, 4.08, -3.846], [-9.616, 2.72, -3.846], [-5.77, 2.72, -3.846], [-1.923, 2.72, -3.846], [-17.309, 2.72, -3.846], [-13.462, 2.72, -3.846], [-9.616, 1.36, -1.923], [-5.77, 1.36, -1.923], [-1.923, 1.36, -1.923], [-17.309, 1.36, -1.923], [-13.462, 1.36, -1.923], [-7.693, 0.0, -1.923], [-3.846, 0.0, -1.923], [-19.232, 0.0, -1.923], [-15.386, 0.0, -1.923], [-11.539, 0.0, -1.923], [-7.693, 4.08, 0.0], [-3.846, 4.08, 0.0], [0.0, 4.08, 0.0], [-15.386, 4.08, 0.0], [-11.539, 4.08, 0.0], [-5.77, 2.72, 0.0], [-1.923, 2.72, 0.0], [-17.309, 2.72, 0.0], [-13.462, 2.72, 0.0], [-9.616, 2.72, 0.0], [-5.77, 1.36, 1.923], [-1.923, 1.36, 1.923], [-17.309, 1.36, 1.923], [-13.462, 1.36, 1.923], [-9.616, 1.36, 1.923], [-3.846, 0.0, 1.923], [-19.232, 0.0, 1.923], [-15.386, 0.0, 1.923], [-11.539, 0.0, 1.923], [-7.693, 0.0, 1.923], [-3.846, 4.08, 3.846], [0.0, 4.08, 3.846], [-15.386, 4.08, 3.846], [-11.539, 4.08, 3.846], [-7.693, 4.08, 3.846], [-1.923, 2.72, 3.846], [-17.309, 2.72, 3.846], [-13.462, 2.72, 3.846], [-9.616, 2.72, 3.846], [-5.77, 2.72, 3.846], [-1.931, 1.352, 5.744], [-17.29, 1.348, 5.752], [-13.454, 1.36, 5.797], [-9.625, 1.372, 5.798], [-5.779, 1.367, 5.779], [0.006, 0.021, 5.732], [-15.369, -0.017, 5.785], [-11.54, -0.019, 5.818], [-7.704, 0.007, 5.778], [-3.856, 0.009, 5.747], [-19.229, 4.072, 7.606], [-3.839, 4.093, 7.659], [-15.393, 4.047, 7.712], [-1.907, 2.738, 7.63], [-5.771, 2.753, 7.696], [-17.322, 2.698, 7.664], [-9.611, 2.72, 7.75], [-11.544, 4.066, 7.787], [-7.689, 4.112, 7.725], [-13.463, 2.677, 7.77], [-3.804, 0.104, 9.505], [-1.859, 1.399, 9.546], [-15.506, 5.43, 9.619], [0.002, 5.362, 9.542], [-13.498, 1.263, 9.7], [-7.644, 0.057, 9.651], [-17.4, 1.384, 9.595], [-9.597, 1.369, 9.694], [-5.714, 1.464, 9.669], [-11.515, 5.406, 9.764], [-15.535, 4.023, 11.504], [-13.548, 2.752, 11.523], [-3.671, 4.326, 11.47], [-19.039, 3.949, 11.446], [-7.664, 4.046, 11.515], [-1.929, 2.752, 11.487], [-11.473, 3.918, 11.65], [-5.614, 2.919, 11.579], [-9.524, 2.581, 11.71], [-17.324, 2.352, 11.665], [-15.751, -0.176, 13.484], [-18.353, 0.442, 13.058], [-2.927, 0.795, 13.126], [-9.656, 1.37, 13.653], [-5.358, 1.549, 13.385], [-16.326, 3.047, 13.623], [-7.422, 0.154, 13.53], [-14.078, 1.733, 13.818], [-11.43, 4.974, 14.027], [-5.638, 3.319, 15.164], [-17.703, 2.848, 15.741], [-9.8, 3.177, 15.487], [-15.81, 4.84, 16.029], [-3.047, 3.843, 15.532], [-10.482, 3.19, 17.989], [-15.33, 1.906, 18.862], [-12.952, 4.032, 18.693], [-0.883, 3.362, 19.125], [-17.887, 5.404, 19.008], [-3.2, 6.643, 18.916], [-7.885, 2.631, 18.752], [-5.582, 4.744, 18.905], [-10.509, 5.97, 18.544], [-17.007, 3.319, 20.214], [-13.911, 5.845, 20.409], [-2.028, 5.091, 20.689], [-19.031, 1.661, 20.75], [-4.679, 2.788, 20.342], [-9.387, 4.101, 20.241], [-6.761, 6.447, 20.5], [-11.519, 2.495, 20.284], [-16.591, 6.448, 21.058], [-14.014, 3.009, 20.866], [-2.267, 2.34, 21.168], [-18.836, 4.606, 21.407], [-4.378, 5.867, 21.209], [-9.315, 1.34, 20.733], [-6.903, 3.726, 21.022], [-11.523, 5.192, 20.928], [-17.626, 2.765, 22.852], [-15.371, 4.581, 22.358], [-3.424, 4.029, 22.762], [-0.998, 6.182, 22.965], [-5.704, 2.121, 22.745], [-10.393, 3.295, 22.587], [-8.178, 5.361, 22.525], [-12.753, 6.804, 22.552]]}}], "notes_on_the_results": {"notes": ["in 1 of its 2 cells the two crystals have mixed, so the interface isn't abrupt: the barrier there is that of the mixed layer found, and not of the contact's own crystal and face, and the interface energy includes the heat of that reaction, as far as this thin cell and short search let it go", "the learned potential has this contact's own cell up to 4% from r²SCAN's, so its choice of cells, and the strain energy that the interface energy rests on, are less sure"]}, "run_times": ["structure search with the learned potential PET-MAD, 4 runs (160 to 191 atoms): 705 to 909 s each on 16 vCPUs (AMD EPYC, Intel Xeon).", "r²SCAN relaxation in our DFT code, 2 runs (190 to 191 atoms): 301 to 2,570 s each on 16 vCPUs (AMD EPYC).", "r²SCAN single point in our DFT code (191 atoms): 946 s on 16 vCPUs (AMD EPYC).", "r²SCAN single point in our DFT code (190 atoms): 341 s on 16 vCPUs (AMD EPYC)."]}